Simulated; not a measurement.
{"material": "amorphous Hf₀.₇Be₀.₃O₁.₇ on 4H-SiC", "family": "amorphous insulators on GaN and silicon carbide", "design": {"channel": "4H-SiC", "host": "Hf", "guest": "Be", "share": 0.3, "nitrogen": 0}, "what": "one cell of amorphous Hf₀.₇Be₀.₃O₁.₇", "formula": "Be12Hf28O68", "method": "Quenched from the melt with the learned potential PET-MAD, which also gave the vibrations, and relaxed with its cell in r²SCAN (our DFT code). The gap with vibrations is from one snapshot, so its difference from the gap at rest is noisy. A gap is at Γ. It passes over one filled level for every 20 anions, and up to as many empty ones that are spread over fewer than ten atoms. The optical permittivity is from r²SCAN in VASP.", "check_against_measurements": {"summary": "Barriers for holes were compared with 18 photoemission values from three groups, mostly of simple oxides on GaN. A change of insulator within one group's values was 0.63 eV off, against 1.03 eV for predicting no change, but among the metal oxides alone it was hardly better than predicting no change. Barriers for electrons failed the same check (1.6 eV off, no better than no change), and oxynitrides, the interface's own dipole and the other properties are unchecked.", "properties": {"barrier for holes": {"bar": "missed, with an error in a change of 0.63 eV, where 0.5 was allowed and predicting no change gives 1.03", "least_change_taken_as_resolved": "0.65 eV"}}, "failed": {"barrier for electrons": "an error in a change of 1.63 eV, against a bar of 0.50 and 1.60 for predicting no change"}}, "known_limit": "Against 12 measured cases on GaN and SiC, ten of this method's conduction edges were within about 0.8 eV, as often high as low. MgO's was about 3 eV too low, and that of an oxide of Al and Ti 1.5 eV too high. So a change in the barrier for electrons between insulators was no better than predicting none.", "caveats": ["By our own rule, a cell is partly crystallised if its cations' strongest Bragg peak is over half a perfect crystal's. Glassy ones have 0.15 to 0.4 of it, and some lie between.", "The hybrid's gaps of these glasses can miss those of real films by about 2 eV either way. Silica's is 9.9 eV against a measured 8.9 (Afanas'ev and Stesmans, 2000), and MgO's barriers on GaN are 2.3 eV for holes and 0.1 for electrons, against a measured 1.2 and 2.8 (Supardan and colleagues, 2019)."], "quench_ps": 14.7, "partly_crystallised": false, "density_g_cm3": 8.014, "optical_permittivity_zz": 3.91, "gap_ev": {"r2scan": 4.739, "hse06": 5.869, "dielectric_dependent_pbe0": 6.686, "dielectric_dependent_pbe0_with_vibrations": 6.422}, "cations": {"Be": {"anions_around": 3.667, "median_bond_angstrom": 1.61}, "Hf": {"anions_around": 6.571, "median_bond_angstrom": 2.118}}, "largest_force_left_ev_angstrom": 0.047, "structure_from_learned_potential": {"lattice_angstrom": [[10.897, 0.0, 0.0], [0.0, 10.897, 0.0], [0.0, 0.0, 10.897]], "sites_fractional": [["O", 0.1592, 0.3653, 0.4605], ["O", 0.7021, 0.5717, 0.1964], ["O", 0.8509, 0.7339, 0.3076], ["O", 0.8547, 0.4796, 0.0232], ["O", 0.302, 0.592, 0.4881], ["O", 0.3456, 0.5812, 0.2562], ["Hf", 0.354, 0.0077, 0.5133], ["Hf", 0.3066, 0.6818, 0.6546], ["Hf", 0.607, 0.7593, 0.6494], ["O", 0.2679, 0.9175, 0.3662], ["Hf", 0.5864, 0.3039, 0.8821], ["O", 0.1341, 0.9579, 0.8667], ["O", 0.763, 0.068, 0.4041], ["Hf", 0.0821, 0.0858, 0.0067], ["Hf", 0.4477, 0.583, 0.8756], ["O", 0.5618, 0.5211, 0.3783], ["Be", 0.4753, 0.1046, 0.2625], ["Hf", 0.0764, 0.9106, 0.6979], ["O", 0.9326, 0.9706, 0.2777], ["O", 0.5413, 0.3304, 0.7019], ["Be", 0.7668, 0.4715, 0.8005], ["Be", 0.8164, 0.0559, 0.275], ["Hf", 0.6134, 0.1613, 0.4642], ["O", 0.4811, 0.1898, 0.9969], ["O", 0.0191, 0.2137, 0.1368], ["O", 0.4892, 0.4133, 0.1547], ["Hf", 0.8013, 0.9454, 0.5561], ["O", 0.9221, 0.0096, 0.6973], ["O", 0.6923, 0.2525, 0.0502], ["O", 0.476, 0.1256, 0.6167], ["Be", 0.4274, 0.5434, 0.1344], ["O", 0.3798, 0.757, 0.8119], ["O", 0.5472, 0.9197, 0.7181], ["O", 0.4986, 0.5984, 0.6656], ["Hf", 0.3338, 0.7403, 0.3697], ["O", 0.3507, 0.1604, 0.2063], ["Be", 0.4221, 0.2679, 0.6324], ["O", 0.8288, 0.6064, 0.8357], ["O", 0.2394, 0.3558, 0.2301], ["Be", 0.2439, 0.9278, 0.2253], ["O", 0.6654, 0.8417, 0.4827], ["O", 0.4093, 0.3844, 0.9009], ["O", 0.125, 0.7247, 0.9935], ["Hf", 0.8671, 0.2977, 0.0444], ["Hf", 0.9942, 0.5945, 0.9367], ["Be", 0.8815, 0.7122, 0.7367], ["Be", 0.001, 0.9966, 0.395], ["O", 0.213, 0.2354, 0.968], ["O", 0.5082, 0.6438, 0.053], ["O", 0.5119, 0.9238, 0.9583], ["Hf", 0.0094, 0.6996, 0.4519], ["O", 0.0474, 0.1271, 0.413], ["Hf", 0.4921, 0.8303, 0.1173], ["Hf", 0.6642, 0.6869, 0.3533], ["O", 0.4885, 0.0425, 0.3963], ["O", 0.6819, 0.8038, 0.1029], ["O", 0.9883, 0.2504, 0.6645], ["O", 0.8259, 0.3668, 0.226], ["O", 0.648, 0.1207, 0.8408], ["O", 0.7667, 0.0345, 0.142], ["O", 0.9278, 0.6427, 0.6106], ["O", 0.9517, 0.5406, 0.3882], ["Hf", 0.642, 0.3833, 0.2672], ["Be", 0.0606, 0.8415, 0.9325], ["O", 0.6022, 0.722, 0.85], ["O", 0.6831, 0.3333, 0.4518], ["O", 0.7857, 0.3315, 0.8476], ["O", 0.7003, 0.6215, 0.5247], ["O", 0.5198, 0.0001, 0.1725], ["Hf", 0.7059, 0.6375, 0.998], ["O", 0.5079, 0.7656, 0.2994], ["Be", 0.8185, 0.5596, 0.5851], ["Hf", 0.8506, 0.1802, 0.7525], ["O", 0.2755, 0.1581, 0.4349], ["O", 0.1479, 0.7601, 0.5996], ["Hf", 0.2001, 0.6417, 0.1374], ["O", 0.0682, 0.4466, 0.866], ["O", 0.9788, 0.9225, 0.0258], ["O", 0.4009, 0.8095, 0.5409], ["O", 0.8802, 0.6943, 0.0654], ["Hf", 0.1361, 0.2145, 0.5618], ["O", 0.275, 0.2758, 0.6832], ["O", 0.2859, 0.5397, 0.7692], ["Hf", 0.1699, 0.1859, 0.2753], ["O", 0.9729, 0.8919, 0.4948], ["Hf", 0.858, 0.8637, 0.148], ["O", 0.1445, 0.705, 0.3189], ["O", 0.3126, 0.5389, 0.0302], ["O", 0.6236, 0.492, 0.8958], ["O", 0.5784, 0.2122, 0.2816], ["O", 0.7119, 0.0983, 0.6261], ["Hf", 0.6169, 0.0693, 0.0299], ["Hf", 0.3107, 0.4317, 0.3919], ["Hf", 0.8931, 0.5455, 0.2158], ["Be", 0.5012, 0.8467, 0.8406], ["O", 0.0551, 0.5347, 0.1241], ["Be", 0.5854, 0.0615, 0.7141], ["O", 0.1656, 0.0275, 0.1668], ["O", 0.1936, 0.03, 0.6203], ["O", 0.3065, 0.8114, 0.1642], ["O", 0.9967, 0.7667, 0.8135], ["O", 0.7554, 0.459, 0.6592], ["Hf", 0.5907, 0.4565, 0.5633], ["Hf", 0.2299, 0.3712, 0.8323], ["O", 0.7806, 0.8091, 0.6875], ["Hf", 0.3574, 0.2976, 0.0841], ["O", 0.4344, 0.3484, 0.5022], ["O", 0.9316, 0.1592, 0.9195]]}, "structure_after_r2scan": {"lattice_angstrom": [[10.849, -0.063, -0.113], [-0.063, 10.926, 0.118], [-0.113, 0.118, 10.829]], "sites_fractional": [["O", 0.1542, 0.3714, 0.4654], ["O", 0.704, 0.5686, 0.1976], ["O", 0.8595, 0.7378, 0.3059], ["O", 0.8477, 0.4848, 0.0262], ["O", 0.3041, 0.5913, 0.4907], ["O", 0.3469, 0.5806, 0.2606], ["Hf", 0.3533, 0.0083, 0.514], ["Hf", 0.3061, 0.6807, 0.6546], ["Hf", 0.6084, 0.7556, 0.6502], ["O", 0.2601, 0.9152, 0.369], ["Hf", 0.5852, 0.3097, 0.8823], ["O", 0.1354, 0.9582, 0.8679], ["O", 0.7665, 0.0677, 0.4029], ["Hf", 0.0806, 0.0838, 0.0033], ["Hf", 0.4393, 0.5791, 0.8812], ["O", 0.5708, 0.5224, 0.3775], ["Be", 0.4705, 0.1064, 0.2576], ["Hf", 0.0776, 0.9111, 0.6982], ["O", 0.9351, 0.973, 0.2744], ["O", 0.5469, 0.3331, 0.7008], ["Be", 0.8048, 0.4645, 0.7722], ["Be", 0.8166, 0.0535, 0.2727], ["Hf", 0.6143, 0.1572, 0.4592], ["O", 0.4797, 0.1999, 0.001], ["O", 0.0202, 0.2124, 0.1344], ["O", 0.4878, 0.4144, 0.1586], ["Hf", 0.7998, 0.9487, 0.5612], ["O", 0.929, 0.0192, 0.6941], ["O", 0.6981, 0.2533, 0.0471], ["O", 0.4785, 0.1273, 0.6138], ["Be", 0.4259, 0.5431, 0.1404], ["O", 0.3848, 0.7556, 0.8098], ["O", 0.5554, 0.9199, 0.7169], ["O", 0.5, 0.5927, 0.6703], ["Hf", 0.3339, 0.7407, 0.3727], ["O", 0.3469, 0.1667, 0.2032], ["Be", 0.4263, 0.2699, 0.6294], ["O", 0.8304, 0.5977, 0.8241], ["O", 0.2346, 0.3568, 0.231], ["Be", 0.2407, 0.9249, 0.2263], ["O", 0.6682, 0.8431, 0.4808], ["O", 0.3982, 0.3832, 0.8911], ["O", 0.1259, 0.7239, 0.9973], ["Hf", 0.8714, 0.3029, 0.0413], ["Hf", 0.9904, 0.5958, 0.9383], ["Be", 0.8828, 0.7083, 0.7316], ["Be", 0.9984, 0.9998, 0.3955], ["O", 0.2074, 0.2352, 0.9623], ["O", 0.498, 0.6472, 0.056], ["O", 0.5202, 0.9204, 0.9582], ["Hf", 0.0055, 0.7096, 0.4528], ["O", 0.0459, 0.129, 0.4144], ["Hf", 0.4906, 0.8299, 0.1207], ["Hf", 0.6676, 0.6886, 0.3541], ["O", 0.4834, 0.0418, 0.3927], ["O", 0.6778, 0.795, 0.1214], ["O", 0.0118, 0.2578, 0.6876], ["O", 0.8308, 0.3649, 0.2277], ["O", 0.6428, 0.1251, 0.8413], ["O", 0.7609, 0.0297, 0.1415], ["O", 0.9336, 0.6461, 0.6095], ["O", 0.9089, 0.5426, 0.4111], ["Hf", 0.6446, 0.382, 0.2667], ["Be", 0.0602, 0.841, 0.9337], ["O", 0.6073, 0.7221, 0.8527], ["O", 0.6799, 0.3286, 0.4496], ["O", 0.7891, 0.3381, 0.8423], ["O", 0.6995, 0.6256, 0.532], ["O", 0.5081, 0.0013, 0.169], ["Hf", 0.7012, 0.6332, 0.9997], ["O", 0.5072, 0.7636, 0.3051], ["Be", 0.8441, 0.548, 0.549], ["Hf", 0.8568, 0.1874, 0.7501], ["O", 0.2754, 0.1624, 0.4352], ["O", 0.1505, 0.7654, 0.5964], ["Hf", 0.1989, 0.6354, 0.1413], ["O", 0.0581, 0.4433, 0.8774], ["O", 0.9778, 0.9204, 0.0235], ["O", 0.4044, 0.81, 0.5422], ["O", 0.8768, 0.6968, 0.0611], ["Hf", 0.138, 0.2148, 0.5611], ["O", 0.2814, 0.2757, 0.6787], ["O", 0.2713, 0.5423, 0.7721], ["Hf", 0.1682, 0.1843, 0.271], ["O", 0.9705, 0.8946, 0.4966], ["Hf", 0.856, 0.8633, 0.1471], ["O", 0.1375, 0.6913, 0.3216], ["O", 0.3079, 0.526, 0.0372], ["O", 0.6075, 0.4907, 0.918], ["O", 0.5803, 0.2091, 0.275], ["O", 0.7149, 0.102, 0.6273], ["Hf", 0.6107, 0.0744, 0.0296], ["Hf", 0.3072, 0.4317, 0.3942], ["Hf", 0.8911, 0.5435, 0.2209], ["Be", 0.5098, 0.8447, 0.8402], ["O", 0.0502, 0.532, 0.1301], ["Be", 0.5873, 0.0637, 0.715], ["O", 0.166, 0.0259, 0.1644], ["O", 0.1966, 0.0304, 0.6219], ["O", 0.3028, 0.8083, 0.171], ["O", 0.9978, 0.7663, 0.8135], ["O", 0.7825, 0.4451, 0.6346], ["Hf", 0.5999, 0.4578, 0.5627], ["Hf", 0.2165, 0.3671, 0.8218], ["O", 0.7846, 0.8099, 0.6897], ["Hf", 0.3516, 0.307, 0.08], ["O", 0.4369, 0.3531, 0.5], ["O", 0.9255, 0.1582, 0.9205]]}, "run_times": ["r²SCAN and HSE06 on the channel's crystal in our DFT code (8 atoms): 8 s on 16 vCPUs (Intel Xeon).", "melt, quench and vibrations of the glass with PET-MAD, 6 runs (108 atoms): 2,581 to 4,138 s each on 4 vCPUs (AMD EPYC).", "r²SCAN relaxation of the glass in our DFT code, 6 runs (108 atoms): 266 to 972 s each on 16 vCPUs (Intel Xeon).", "levels of the glass in our DFT code, once with HSE06 and twice with dielectric-dependent PBE0, 6 runs (108 atoms): 531 to 911 s each on 16 vCPUs (Intel Xeon).", "melt and quench of the insulator on the channel with PET-MAD, 10 runs (280 atoms): 1,259 to 2,090 s each on 16 vCPUs (AMD EPYC).", "r²SCAN relaxation of the stack in our DFT code, 10 runs (376 atoms): 280 to 562 s each on 16 vCPUs (Intel Xeon)."]}